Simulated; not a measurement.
{"material": "bilayer CrCl₃ (group 12)", "family": "bilayers of layered halides, oxides and other crystals", "design": {"layer": "CrCl3 (group 12)"}, "joint": "bilayer CrCl₃ (group 12)", "method": "Two layers in vacuum, at 0 K, with their atoms and lattice relaxed in r²SCAN+rVV10 (PAW, 500 eV, and 700 eV for the lattice). They are also pressed up to 1.2 Å closer and relaxed again, and the lower minimum is kept. Stiffnesses are those between the layers' centres of mass, with each plane of atoms free to move as a whole, and that for shear is the mean of two directions. The parted layers keep the joint's lattice. Where a crystal has two unlike gaps that alternate, only one is calculated. Band gaps are found on a k-mesh, where any spin–orbit shift is r²SCAN's, and any shift to HSE06 is interpolated from a mesh that may be coarser. Energies and forces have no spin–orbit coupling or dipole correction. No other stacking, magnetic order or charge-density wave is sought.", "check_against_measurements": {"summary": "The gap was compared with those of 43 bulk crystals (Crystallography Open Database), 36 of them with halogens outermost. On the 40 that gave a value it was 0.02 Å too wide on average, and 0.11 Å off in a change between two of them, against 1.0 Å for predicting none. Only three had gaps under 2 Å, which came out about 0.16 Å too narrow, and without them the error is 0.09 Å against 0.46. All but one had at most 8 atoms in a layer's cell, as only half of the list does. The comparison leaves out hydroxides, which are unchecked, and five layers with pnictogens outermost that had been compared earlier, one of which was 1.1 Å wider than its bulk crystal. The stiffnesses were compared with 13 crystals' each, nearly all from a bulk crystal's elastic constants or vibrations, which needn't be a bilayer's. A change in the shear stiffness was off by a factor of 2.3, against 2.7 for predicting none, and one in the normal stiffness by a factor of 2.6, which is no better than predicting none. Without that same pnictogen the factors are 1.5 and 1.9. The work of separation is unchecked.", "properties": {"gap between the layers": {"bar": "met", "least_change_taken_as_resolved": "0.35 Å"}}, "failed": {"normal stiffness": "an error in a change of 0.96 in the logarithm, against a bar of 0.25 and 0.88 for predicting no change"}}, "start": "The layers began as they lie in a library's structure of the crystal, in space group 12, which a learned potential had relaxed. Their gap began at 3.42 Å. Once relaxed, they were pressed 1.2 Å closer and relaxed again, which led to the same energy, within 0.002 J/m².", "spins": "The spins began parallel. In one layer as it began, they lower the cell's energy by 5.33 eV. The cell's moment is 12.00 μB.", "k_mesh": [11, 11], "values": {"normal_stiffness_GPa_per_nm": 49.3, "breathing_mode_per_cm": 40.4, "breathing_mode_share_of_rigid_motion": 1.0, "shear_stiffness_GPa_per_nm": 9.7, "shear_modes_per_cm": [17.8, 18.0], "gap_between_outermost_nuclei_angstrom": 3.106, "nearest_atoms": "Cl–Cl", "nearest_distance_angstrom": 3.63, "work_of_separation_J_per_m2": 0.196, "rigid_pull_angstrom_and_J_per_m2": [[-0.3595, 0.0514], [-0.1795, 0.0102], [0.0005, 0.0], [0.1805, 0.0067], [0.3605, 0.0218], [0.5405, 0.0401], [0.7205, 0.0587], [0.9005, 0.0762], [1.0805, 0.0917]], "one_layer_as_it_lies_in_the_joint": {"method": "HSE06 without spin–orbit coupling", "band_gap_eV": 4.1}, "bilayer": {"method": "HSE06 without spin–orbit coupling", "band_gap_eV": 3.99}}, "structure_before_relaxing": {"lattice_angstrom": [[6.0837, 0.0, 0.0], [-3.0387, 5.2704, 0.0], [0.0, 0.0, 25.92]], "symbols": ["Cr", "Cl", "Cl", "Cr", "Cl", "Cl", "Cl", "Cl", "Cr", "Cl", "Cl", "Cr", "Cl", "Cl", "Cl", "Cl"], "positions_angstrom": [[5.042, 1.71, 9.921], [0.904, 1.565, 8.593], [-0.188, 3.465, 11.246], [-1.037, 5.222, 9.921], [0.056, 0.097, 11.248], [3.948, 0.095, 8.596], [-1.89, 3.468, 8.596], [3.096, 1.567, 11.246], [-0.081, 3.373, 15.999], [1.865, 3.227, 14.672], [0.772, 5.127, 17.324], [2.962, 1.614, 15.999], [1.017, 1.76, 17.327], [4.909, 1.757, 14.674], [-0.929, 5.13, 14.674], [4.056, 3.23, 17.324]], "layer": [0, 0, 0, 0, 0, 0, 0, 0, 1, 1, 1, 1, 1, 1, 1, 1]}, "structure": {"lattice_angstrom": [[5.9639, -0.0011, 0.0], [-2.9799, 5.1661, 0.0], [0.0, 0.0, 22.68]], "symbols": ["Cr", "Cl", "Cl", "Cr", "Cl", "Cl", "Cl", "Cl", "Cr", "Cl", "Cl", "Cr", "Cl", "Cl", "Cl", "Cl"], "positions_angstrom": [[4.937, 1.661, 8.446], [0.896, 1.551, 7.109], [-0.153, 3.384, 9.776], [-1.027, 5.106, 8.446], [0.029, 0.05, 9.787], [3.879, 0.048, 7.111], [-1.896, 3.384, 7.111], [3.008, 1.557, 9.776], [-0.07, 3.318, 14.234], [1.854, 3.209, 12.893], [0.799, 5.04, 15.569], [2.91, 1.597, 14.234], [0.986, 1.707, 15.57], [4.838, 1.7, 12.904], [-0.944, 5.041, 12.904], [3.968, 3.21, 15.569]], "layer": [0, 0, 0, 0, 0, 0, 0, 0, 1, 1, 1, 1, 1, 1, 1, 1]}, "run_times": ["r²SCAN+rVV10 single points, 2 runs (8 atoms): 16 to 40 s each on 16 vCPUs (AMD EPYC, Intel Xeon).", "r²SCAN+rVV10 relaxation of the lattice in the DFT code, 2 runs (16 atoms): 343 to 837 s each on 16 vCPUs (Intel Xeon).", "r²SCAN+rVV10 relaxation, 3 runs (8 to 16 atoms): 29 to 116 s each on 16 vCPUs (Intel Xeon).", "r²SCAN+rVV10 single points, 42 runs (16 atoms): 22 to 147 s each on 16 vCPUs (AMD EPYC, Intel Xeon).", "r²SCAN+rVV10 band edges, 4 runs (8 to 16 atoms): 14 to 83 s each on 16 vCPUs (AMD EPYC, Intel Xeon).", "HSE06 band edges, 2 runs (8 to 16 atoms): 477 to 958 s each on 16 vCPUs (AMD EPYC)."]}